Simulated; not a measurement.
{"property": "how strain changes a point defect's energies", "host": "θ-phase CuAl2", "formula": "CuAl2", "defect": "Pt on a site of Cu", "symbol": "Pt_Cu", "method": "Plane-wave PAW DFT, in a supercell of 96 sites with 6×6×6 k-points, Methfessel–Paxton smearing of 0.2 eV and the defect's own symmetry, at 0 K and without vibrations, dispersion or spin–orbit coupling. It started on that site and was rattled and relaxed, and no other site was searched. PBEsol relaxed the atoms to 0.005 eV/Å without strain, and to 0.01 at each strain of the series. r²SCAN and RPBE each moved the atoms again, without strain. Each method has its own lattice and elastic constants, and its cutoff's middle is 390 eV in PBEsol, 570 eV in r²SCAN and 390 eV in RPBE. Each relaxed cell was searched for lower electronic states of that symmetry. A strained one starts from the unstrained structure and magnetic order, so another form may come lower under strain. Dipoles come from the stress less the perfect supercell's, averaged over the defect's own symmetry.", "known_error": "On about 4×4×4 k-points the main method (PBEsol, or RPBE in Fe, Co and Ni) missed 63 measured volumes of solutes and vacancies in elemental metals by just over 25% of their mean size on average, with every clear sign right, which narrowly fails a mark that was set beforehand. It was worst in iron and for both vacancies that were checked, whose contractions came out about twice the measured ones. No compound was checked. The series' departures from straight lines depend on the k-mesh, and are unsure.", "definitions": "Strain and stress are positive in tension. The conventional cell's a lies along x and its b in the plane of x and y, and tensors are listed as xx, yy, zz, yz, xz and xy. The elastic dipole is minus the formation energy's slope in the strain, with the atoms' chemical potentials fixed. The relaxation volume is that energy's slope in the pressure, where 1 Å³ is 6.24 meV/GPa. It's the crystal's change of volume at a fixed number of sites. An atom's listed neighbours are only its nearest, and may leave out bonds that are over about a tenth longer. Under biaxial strain the crystal is a film on the named plane with a free face, and under uniaxial stress a bar along the named direction with free sides, both by linear elasticity.", "notes": ["In this host the slopes under biaxial strain or uniaxial stress may depend on the k-mesh. In three of eight repeats on a finer k-mesh in non-cubic metals, a single defect's slope under biaxial strain or uniaxial stress moved by 12 to 17%, while its volume held."], "host_crystal": {"space_group": "I4/mcm", "a_b_c_Å": {"PBEsol": [5.999, 5.999, 4.818], "r²SCAN": [6.0, 6.0, 4.801], "RPBE": [6.107, 6.107, 4.913]}, "volume_per_atom_Å3": {"PBEsol": 14.45, "r²SCAN": 14.4, "RPBE": 15.27}, "bulk_modulus_GPa": {"PBEsol": 109, "r²SCAN": 114, "RPBE": 94}, "elastic_constants_in_PBEsol_GPa": {"C11": 186, "C12": 78, "C13": 65, "C33": 194, "C44": 33, "C66": 54}}, "structure_in_PBEsol": {"point_group_within_0.04_Å": "422", "in_words": "One Pt has 2 Cu at 2.50 Å and 8 Al at 2.58 Å, and lies on a site of Cu, which in the perfect crystal has 10 neighbours at a mean 2.53 Å.", "nearest_atoms_Å": ["Pt 0.00 0.00 0.00", "Cu 0.00 0.00 2.50", "Cu 0.00 0.00 -2.50", "Al 2.07 -0.95 1.22", "Al 2.07 0.95 -1.22", "Al 0.95 2.07 1.22", "Al -2.07 0.95 1.22", "Al -0.95 -2.07 1.22", "Al 0.95 -2.07 -1.22", "Al -0.95 2.07 -1.22", "Al -2.07 -0.95 -1.22"]}, "Bader_charges_and_volumes_in_PBEsol": "Pt -3.50 e and 29.8 Å³; the perfect host's Al +0.90 e and 11.9 Å³; the perfect host's Cu -1.81 e and 19.5 Å³", "elastic_dipole_eV": {"PBEsol": [3.1, 3.1, 4.5, 0.0, 0.0, 0.0], "r²SCAN": [3.5, 3.5, 5.0, 0.0, 0.0, 0.0], "RPBE": [2.4, 2.4, 3.8, 0.0, 0.0, 0.0]}, "relaxation_volume_Å3": {"PBEsol": 5.3, "r²SCAN": 5.7, "RPBE": 4.9}, "slopes_of_the_formation_energy": {"meV_per_%_of_biaxial_strain": {"(0 0 1)": {"PBEsol": -32, "r²SCAN": -36, "RPBE": -25}}, "meV_per_%_of_strain_under_uniaxial_stress": {"[1 0 0]": {"PBEsol": -11, "r²SCAN": -11, "RPBE": -8}}}, "agreement_of_the_methods": "Each of the defect's volumes and slopes has 3 methods. Of the 3 that aren't close to zero, they agree on every sign, and their range is a median 31% of the largest size.", "series_in_PBEsol": {"hydrostatic_pressure": {"volume_change_%": [-1.5, 0.0, 1.5], "pressure_GPa": [1.69, 0.0, -1.58], "defect": {"change_in_formation_energy_meV": [57, 0, -52], "mean_distance_from_Pt_to_its_2_nearest_Cu_Å": [2.483, 2.495, 2.508]}}, "biaxial_strain_on_(0 0 1)": {"strain_%": [-2.0, -1.0, 0.0, 1.0, 2.0], "stress_GPa": [-4.53, -2.26, 0.0, 2.13, 4.16], "volume_change_per_unit_strain": 1.33, "defect": {"change_in_formation_energy_meV": [76, 34, 0, -30, -54], "mean_distance_from_Pt_to_its_2_nearest_Cu_Å": [2.521, 2.508, 2.495, 2.481, 2.467]}}, "uniaxial_stress_along_[1 0 0]": {"strain_%": [-1.0, 0.0, 1.0], "stress_GPa": [-1.43, 0.0, 1.45], "volume_change_per_unit_strain": 0.44, "defect": {"change_in_formation_energy_meV": [11, 0, -10], "mean_distance_from_Pt_to_its_2_nearest_Cu_Å": [2.499, 2.495, 2.491]}}}, "run_times": ["PBEsol relaxation, in the DFT code (96 atoms): 35 s on 32 vCPUs (AMD EPYC).", "PBEsol relaxation and search for lower states of the perfect supercell, in the DFT code (96 atoms): 37 s on 32 vCPUs (AMD EPYC).", "PBEsol relaxation and search for lower states, in the DFT code (96 atoms): 171 s on 32 vCPUs (Intel Xeon).", "PBEsol relaxations and searches for lower states under strain of the perfect supercell, in the DFT code, 3 runs (96 atoms): 70 to 139 s each on 32 vCPUs (AMD EPYC).", "PBEsol relaxations and searches for lower states under strain, in the DFT code, 3 runs (96 atoms): 289 to 443 s each on 32 vCPUs (AMD EPYC, Intel Xeon).", "r²SCAN relaxation and search for lower states of the perfect supercell, in the DFT code (96 atoms): 87 s on 32 vCPUs (AMD EPYC).", "r²SCAN relaxation and search for lower states, in the DFT code (96 atoms): 340 s on 32 vCPUs (Intel Xeon).", "RPBE relaxation and search for lower states of the perfect supercell, in the DFT code (96 atoms): 33 s on 32 vCPUs (AMD EPYC).", "RPBE relaxation and search for lower states, in the DFT code (96 atoms): 143 s on 32 vCPUs (Intel Xeon)."]}